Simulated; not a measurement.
{"formula": "RuP3", "space_group": "P-1", "property": "point defect", "of": {"defect": "Se on P's site", "site": ["P", "2i", 0.1825, 0.0519, 0.9409]}, "method": {"name": "r²SCAN supercell at one k-point, searched from several starting structures in PBEsol, corrected for its size, and set against HSE06's band edges", "program": "VASP 6.6.1, with our DFT code for the band edges and the permittivity, and pydefect 0.10.1 for the correction", "known_error": "Twenty donors' levels were 0.15 eV from measured ones on average, but the seven deeper than 0.1 eV were 0.4 off and the worst 1.4; formation energies were 0.5 eV off for Schottky and Frenkel pairs, nearly all in halides, and a like calculation of neutral oxygen vacancies was 0.8 eV off."}, "notes": ["Only the nearest neighbours are listed, so longer bonds may be left out.", "The remaining notes are on the crystal's structure and ground state.", "The gap in r²SCAN is typically 20 to 30% too narrow, by our tests."], "caution": "Some of these results are doubtful; see the notes after them.", "structure": {"cell": {"a": 5.895, "b": 5.953, "c": 8.118, "alpha": 68.66, "beta": 70.26, "gamma": 72.78}, "sites": [["Ru", "2i", 0.2232, 0.3664, 0.0437], ["Ru", "2i", 0.2726, 0.0699, 0.6278], ["P", "2i", 0.1604, 0.7815, 0.3424], ["P", "2i", 0.1774, 0.6619, 0.7658], ["P", "2i", 0.1825, 0.0519, 0.9409], ["P", "2i", 0.3068, 0.4713, 0.5521], ["P", "2i", 0.3297, 0.0814, 0.3195], ["P", "2i", 0.3476, 0.6832, 0.0855]], "relaxed_in": "r²SCAN", "starting_structure": "a calculated one from the Materials Project"}, "values": {"host_band_gap_eV": 1.93, "stable_charges": [1, 0], "further_charges_may_be_stable": true, "transition_levels": [{"charges": "+1/0", "above_valence_band_eV": 1.91, "below_conduction_band_eV": 0.02, "kind": "shallow donor"}], "formation_energy_with_fermi_level_at_valence_band_top_eV": {"+1": -0.36, "0": 1.55}, "formation_energy_with_fermi_level_in_mid_gap_eV": 0.6, "growth_for_these_energies": {"favours_the_defect": "most", "chemical_potentials_from_elements_at_0_K_eV": {"Se": -0.11, "P": -0.23}, "in_equilibrium_with": ["solid RuP₄ from the Materials Project", "solid RuPSe from our own calculations"]}}, "ground_state": {"method": "r²SCAN", "program": "our DFT code", "energy_above_hull_meV_per_atom": 0, "magnetic_order": "none"}, "notes_on_the_results": {"notes": ["Charges from +1 to −1 were calculated, in a supercell of 64 atoms whose images lie 9.5 Å apart. There, at one mean-value k-point, away from Γ, VASP relaxed twelve defect structures with PBEsol, and then, with r²SCAN, the best at each charge that the defect held. A relaxation stops, often at its first step in the second functional, once it is predicted to gain under 4 meV more in the first or 8 meV in the second, and that gain is counted. One that runs out of steps may have up to 50 meV left. The size correction (after Kumagai and Oba) uses a static permittivity of 20 to 21 by axis. Of three sites it is on the one that is lowest at a charge of +1, by 0.12 and 0.45 eV in PBEsol. Its other charges were started only there, and on another site its levels may differ. Of the six sites that P has, only three were calculated.", "Aligned by the mean electrostatic potential, HSE06's valence-band top lies 0.57 eV below r²SCAN's, and its conduction-band bottom 0.18 eV above r²SCAN's, whose gap is 1.17 eV with the supercell's settings. Unless it is said below, a deep level stays put while those edges move, so its depth changes by that edge's shift.", "The level (+1/0) is shallow: no deeper state of its electron was found by a search that began in PBEsol, and a hydrogen-like model with a calculated band mass of 0.7 free-electron masses binds it by roughly 0.022 eV.", "At a charge of +1, it has 2 P at 2.29 to 2.33 Å and 2 Ru at 2.43 to 2.47 Å, where P had 2 P at 2.18 to 2.21 Å and 2 Ru at 2.40 Å.", "This method can miss carriers that trap themselves on low-spin Co in its oxides, so it may miss one on Ru here, and a shallow level may in truth be deep. At a charge of −1 the extra electrons spread widely from each of the search's usual starting structures that settled in PBEsol, whose conduction band lies too low. So four distorted starting structures were relaxed again at a k-point where that band lies 0.12 eV higher. None gave a settled structure with those electrons localised in the gap. A DX centre isn't ruled out.", "With the Fermi level less than 0.36 eV above the valence-band top its energy is below zero, so it would form until it had pushed the Fermi level back."]}, "run_times": {"this_property": ["Our DFT code, r²SCAN single point (16 atoms, 48 k-points): 12 s on 4 vCPUs (AMD EPYC).", "Our DFT code, HSE06 single point with band energies (16 atoms, 75 k-points, bands at 5 k-points): 6.0 min on 16 vCPUs (AMD EPYC).", "Our DFT code, r²SCAN single point with band energies (16 atoms, 75 k-points, bands at 4 k-points): 7 s on 16 vCPUs (AMD EPYC).", "Our DFT code, r²SCAN DFPT Γ-point phonons, permittivity and Born charges with their ground state (16 atoms, 112 k-points, further k-points of its own for the field's response): 2.4 min on 16 vCPUs (AMD EPYC).", "pydefect, finite-size charge corrections, 11 runs: 2 to 3 s each on 4 vCPUs (AMD EPYC), summing to 30 s.", "Its runs, timed or not, include those on the perfect crystal, and any on an element, but not those behind its hull of competing phases."]}}